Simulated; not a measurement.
{"formula": "YPtZn2Al", "space_group": "Imm2", "property": "optical response and colour of a metal", "method": {"name": "r²SCAN", "program": "dft", "known_error": "In our tests on 21 metals, its reflectance near 633 nm missed the measured one by 4 percentage points in the median, but by 19 to 28 in copper, TiN and AuAl₂, and in an earlier test by 38 in VN."}, "notes": ["The spectrum is that of independent particles, without local fields or spin–orbit coupling. The free electrons' damping isn't calculated, but taken as 0.1 eV. The transitions between bands are smeared by 0.1 eV, and their lifetimes, which would smooth peaks and dips, are left out.", "A reflectance is a flat surface's at normal incidence, and the colour is that of its mirror reflection in daylight. They and ε are means over polarisations. The film is free-standing and has that mean ε, and the sunlight is AM1.5G. The sphere is far smaller than the wavelength, and a value for a range is a mean over photon energy. The dip is the lowest clear local minimum from 390 to 750 nm, and its place is only rough.", "The lowest plasmon is taken as the first energy at which ε₁ rises through zero with an ε₂ under 2, or under 5 if that zero is sharp. The strongest peak of energy loss can lie far higher. Over 8 eV ε₁ often grazes zero, so the plasmon can be many eV wide, and another zero could have counted. Its energy hasn't been tested against measurement."], "structure": {"cell": {"a": 3.841, "b": 4.14, "c": 11.423}, "sites": [["Y", "2a", 0, 0, 0], ["Pt", "2a", 0, 0, 0.3925], ["Zn", "2a", 0, 0, 0.6121], ["Zn", "2b", 0, 0.5, 0.2547], ["Al", "2b", 0, 0.5, 0.7522]], "relaxed_in": "r²SCAN", "starting_structure": "a calculated one from the Alexandria database"}, "values": {"unscreened_plasma_energy_of_free_electrons_eV": 5.99, "least_unscreened_plasma_energy_over_polarisations_eV": 5.46, "polarisation_of_plasmon_and_onset": "along a", "lowest_plasmon_eV": 13.71, "interband_onset_eV": null, "reflectance_percent": {"450 nm": 49, "550 nm": 54, "633 nm": 72, "650 nm": 73}, "permittivity_at_633_nm": {"ε1": -13, "ε2": 11}, "dip_in_reflectance": {"wavelength_nm": 480, "reflectance_percent": 48}, "interband_ε2": {"0.5 eV": 69, "0.75 eV": 46, "1 eV": 36, "1.25 eV": 29, "1.5 eV": 22, "2 eV": 9.9, "3 eV": 12, "5 eV": 7.4}, "plasmonic_quality_−ε1/ε2_at_633_nm": 1.1, "colour_CIELAB": {"L*": 80, "a*": 11, "b*": 9, "C*": 14}, "sunlight_absorbed_by_an_opaque_piece_percent": 32, "daylight_through_a_10_nm_film_percent": 39, "width_of_hyperbolic_range_eV": 0.0, "absorption_of_a_small_sphere_in_water_um2_per_um3": {"400 to 700 nm": 21, "700 to 1350 nm": 3.8}, "mean_interband_ε2_from_800_to_2500_nm": 38}, "ground_state": {"method": "r²SCAN", "program": "dft", "energy_above_hull_meV_per_atom": 83, "magnetic_order": "none"}, "notes_on_the_results": {"notes": ["The free electrons' plasma energy is 5.99 eV (6.7 along a, 5.7 along b and 5.5 along c). The plasmon is given for light polarised along a, where the crystal conducts best. With the transitions between bands, the lowest plasmon lies at 13.71 eV, where that polarisation's ε₁ rises through zero and ε₂, with the free electrons' part, is 0.90.", "Up to 8 eV, the mean ε₂ of the transitions between bands has a local peak of 12 at 2.8 eV. For light polarised along a, the ε₂ of the transitions between bands is already over 1 at 0.3 eV, the lowest energy that is looked at, so no onset is given. A clear window, in which it stays under 1 just above the plasmon, is looked for only where the plasmon lies under 5 eV.", "At 633 nm, depending on the polarisation, it reflects 76% along a, 73% along b and 67% along c, a contrast of 9 points.", "The absorption of a small sphere of it in water has no strong, clear peak between 0.5 and 5 eV, but rises to 71 μm² per μm³ by 5 eV. The sphere's plasmon needs ε₁ near −3.5 and a small ε₂.", "From 2.31 eV to 2.85 eV, ε₁ is negative for one polarisation and positive for another, and that is the widest of several such stretches. But to count as hyperbolic it has to be larger in size than ε₂ in both, and no such range is 0.05 eV wide. Within that stretch it comes nearest at 2.44 eV, where ε is −4.7 + 9.6i along a, −2.2 + 9.6i along b and 0.92 + 11i along c."]}, "run_times": {"this_property": ["r²SCAN single point with independent-particle optics (5 atoms, 648 k-points, 324-point k-mesh for the optics, 68 bands, k·p interpolation between the k-points): 54 s on 4 vCPUs (AMD EPYC)."]}}